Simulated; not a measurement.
{"fragment": "H2", "formula": "H2", "covered_by": "O*, 9 in the cell, or 8.0 a nm²", "face": "Mo(110)", "about": "Part of a network of reactions for the thermal atomic layer deposition of Mo on itself. The slab was cut from the crystal at rev-vdW-DF2's lattice (a = 3.149 Å), and is 6.7 Å thick, with its lowest 50% of atoms held. In rev-vdW-DF2's tests of this slab with Cl, CO and an adatom, a finer k-mesh than the energies' moved an energy of adsorption by up to 0.03 eV (1.5%), a wider cell (where the site was the same) by 0.02 eV (0.8%), and more held layers by 0.02 eV (0.9%), where the percentages are of those energies' mean size. ", "method": "Plane-wave PAW DFT in our DFT code. rev-vdW-DF2 made the structures and vibrations, from starts that learned potentials proposed, and r²SCAN+rVV10, optB88-vdW and RPBE are single points on those structures. optB88-vdW is close kin to rev-vdW-DF2, so their agreement shows little. RPBE has no dispersion, so it binds large fragments too weakly, to the slab and to each other. A star marks what is adsorbed. Energies are electronic, with no zero-point energy unless they say so. PET-MAD ran with D3 dispersion. The slab is Mo64, with its lowest 32 atoms held, in a cell of 1.12 nm² by 22.5 Å, with a dipole correction. Its k-mesh is 2×2 shifted for structures and 3×3 for energies, which are extrapolated from a Gaussian smearing of 0.2 eV. Each energy had a search for lower electronic states. rev-vdW-DF2's also tested for a magnet, and the other methods have spin only where it found one. In a bond or a structure the slab's atoms are marked (s) and the layer's (l), and z is from the slab's highest atom under the layer alone. Atoms count as bonded within 1.22 times the sum of their covalent radii plus 0.1 Å, and hollows of different stacking aren't told apart. Wavenumbers are with the slab held still, so by the reduced mass the stretch of a bond to one of its atoms is too low, by up to about half where that atom is much the lighter. The layer is held still too, so the stretch of a heavy atom's bond to one of its light atoms can be several times too low. The layer's copies are spectators, and whatever the equation names is added to them. Every structure has that same count, which stay whole on the slab but are arranged anew, and its energy is taken against the layer alone, as its own search arranged it, which needn't be the lowest way. What is added can squeeze the spectators into the rest of a small cell, which can cost more than on a wide face at this coverage. Only a metal atom that is added, bare or in a complex, may bond to spectators, and not if one of its ligands is their like. Any other bond to one counts as another species, and so as another step. Whether such a layer would form, or last at a process's temperature, isn't tested here.", "the_layer_alone_in_rev-vdW-DF2": {"copies_by_their_bonds": {"O to 3 Mo": 9}}, "known_errors": ["Against 9 binding energies of H, O and small molecules on Ru, Rh and Ir, derived from measurements, the mean absolute error was 0.33 eV (29% of the mean size) in rev-vdW-DF2, 0.49 (43%) in r²SCAN+rVV10, 0.33 (29%) in optB88-vdW and 0.29 (25%) in RPBE. In rev-vdW-DF2, all of them were too strong. RPBE's error is mostly that of NH₃ and two alkanes, which it binds too weakly or not at all. In rev-vdW-DF2, 7 differences between them of over 0.2 eV (0.61 on average) were 25% off, and 100% had the right sign. So rev-vdW-DF2 missed our pass mark (0.2 eV and 25%, with differences under 50% off and 85% right in sign). Trends between faces are barely tested. No measured case had a halogen, a precursor or a large ligand, or was on Mo or a compound.", "That check is of clean faces. Among spectators only two values were checked, water's binding among O on Ru and CO's barrier to burning among O on Rh (with 0.44 of a layer, against the measured 0.5), and the mean absolute error was 0.18 eV (20% of the mean size) in rev-vdW-DF2, 0.33 (37%) in r²SCAN+rVV10, 0.18 (21%) in optB88-vdW and 0.27 (30%) in RPBE. These are too few for a pass.", "A lower arrangement may exist. A fragment that is no step's reactant has seldom had such a start.", "Of 161 random states and tops on covered faces, a search twice as long from another seed found one lower by over 0.1 eV for 29 (18%), by 1.12 eV at most, and only a higher one for 25. It found one for 1 of the 2 that had none.", "In 14 random cases with no spin in the narrower cells, VASP's r²SCAN+rVV10 gave the saddles' heights over their two ends within 0.008 eV of this program's on average (1.0% of their mean size), and 0.04 eV at worst."], "search": "The learned potential PET-MAD relaxed 56 starts, and then 32 changes to the lowest. The starts brought the free molecule down onto the layer or into a hole in it, or took its poses from the clean face, so a lower form may lie behind a barrier. Some were set aside, as it broke up (1 start); it left the surface (1 start). Another learned potential relaxed the lowest again. DFT relaxed 5 of the proposed structures.", "reaction": "H2(g) → H2*", "its_energy_eV": {"covered": {"rev-vdW-DF2": -0.07, "optB88-vdW": -0.09, "RPBE": 0.02, "signs": "too near zero to tell"}, "clean": {"rev-vdW-DF2": -0.4, "r²SCAN+rVV10": -0.49, "optB88-vdW": -0.35, "RPBE": -0.21}}, "rise_from_the_clean_face_eV": {"rev-vdW-DF2": 0.33, "optB88-vdW": 0.26, "RPBE": 0.22, "signs": "agree"}, "entrance": "PET-MAD pressed the molecule through the layer onto the slab and lifted it off in several ways, and DFT relaxed only the highest point of the lowest one or two, with the height of its centre held and springs that keep its bonds from stretching far, which can raise it. A point whose layer then moved by over 0.8 Å is passed over, so the easiest way in may be lower. It lay 2.4 Å from the slab, and at 0.01 eV against the free molecule in rev-vdW-DF2. So no clear barrier over the gas was seen, but the potential may hide one further in.", "in_rev-vdW-DF2": {"bonded": "it lies clear of the slab", "bonded_on_the_clean_face": "H to 1 Mo (×2)", "bonds_to_the_slab_Å": "none, and the nearest contact is 3.49 Å", "own_bonds_Å": {"H1–H2": 0.75}, "bader_charge_e": -0.0, "bader_charges_e": {"H1": -0.0, "H2": 0.0}, "work_function_eV": {"the_layer_alone": 5.43, "with_it": 5.41}, "wavenumbers_cm-1": "73 119 162 179 238 4270", "to_the_nearest_spectators_Å": ["H2–O(l) 3.04", "H1–O(l) 3.06", "H1–O(l) 3.29"], "structure_Å": "H1 0.00 0.00 3.25; H2 0.15 0.74 3.25; O(l) 0.88 2.66 1.01; O(l) -1.22 -1.68 0.99; O(l) 1.63 -1.78 1.01"}, "notes": ["H2* is bound differently on the clean face (H to 1 Mo (×2)), so the two faces' values are of unlike states."], "doubts": ["Some of these results are doubtful; see the notes after them."], "notes_on_the_results": {"doubts": ["On PET-MAD 17 of 40 starts of H2* on the clean face broke up, so it may split as it lands. Its state is only the lowest that stayed whole."]}, "run_times": ["a search for a fragment's layers with the learned potential PET-MAD (89 atoms): 1,288 s on 16 vCPUs (AMD EPYC).", "anneals by molecular dynamics, and relaxations with a learned potential, and not DFT (73 atoms): 126 s on one shared H100.", "relaxations with a learned potential, and not DFT, 2 runs (73 to 75 atoms): 1 s each on one shared H100.", "rev-vdW-DF2 relaxation of a slab in our DFT code, 9 runs (73 to 75 atoms): 36 to 266 s each on 16 vCPUs (AMD EPYC).", "rev-vdW-DF2 single point on a slab in our DFT code, with a search for lower electronic states, 5 runs (73 to 75 atoms): 18 to 352 s each on 16 vCPUs (AMD EPYC).", "a search for a fragment's poses with the learned potential PET-MAD (66 atoms): 113 s on 16 vCPUs (AMD EPYC).", "a search for a fragment's poses among spectators with the learned potential PET-MAD (75 atoms): 212 s on 16 vCPUs (AMD EPYC).", "r²SCAN+rVV10 single point on a slab in our DFT code, with a search for lower electronic states, 3 runs (73 to 75 atoms): 95 to 141 s each on 16 vCPUs (AMD EPYC).", "optB88-vdW single point on a slab in our DFT code, with a search for lower electronic states, 3 runs (73 to 75 atoms): 35 to 37 s each on 16 vCPUs (AMD EPYC).", "RPBE single point on a slab in our DFT code, with a search for lower electronic states, 3 runs (73 to 75 atoms): 32 to 47 s each on 16 vCPUs (AMD EPYC, Intel Xeon).", "rev-vdW-DF2 force constants of an adsorbate by finite differences in our DFT code (75 atoms): 159 s on 16 vCPUs (AMD EPYC).", "rev-vdW-DF2 relaxation with a molecule's height held in our DFT code, with the learned potential PET-MAD choosing the steps, 2 runs (75 atoms): 45 to 52 s each on 16 vCPUs (AMD EPYC)."]}